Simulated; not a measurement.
{"formula": "Na(O2)2", "space_group": "P4/mbm", "property": "electric field gradients and quadrupole couplings", "method": {"name": "r²SCAN", "program": "dft", "known_error": "In our tests on 74 crystals, none a known magnet or with a U, 83 quadrupole couplings lay typically 10% from the measured ones, but small ones can be far off, and in four salts with nearly degenerate d orbitals Fe's Mössbauer splittings were mostly 1.6 to 3 times too large."}, "notes": ["The gradients are for atoms at rest. Vzz is the tensor's principal value of largest size. A coupling is the size of eQVzz/h, for the isotope's tabulated quadrupole moment Q (Stone, IAEA, INDC(NDS)-0833, 2021).", "The remaining notes are on the crystal's structure and ground state.", "Where the moments lie on non-metals, the gap in r²SCAN can be far narrower than a hybrid functional's.", "r²SCAN can choose the wrong magnetic order, or give one to a crystal that really has none."], "caution": "The crystal's structure or ground state is in some doubt; see the notes after the results.", "structure": {"cell": {"a": 5.586, "c": 4.098}, "sites": [["Na", "2a", 0, 0, 0], ["O", "8k", 0.2139, 0.7139, 0.3467]], "relaxed_in": "r²SCAN", "starting_structure": "a calculated one from the Alexandria database"}, "values": {"sites": {"Na": {"Vzz_1e21_V_per_m2": 0.83, "asymmetry": 0.13, "Vzz_axis": "at right angles to c", "isotope": "23Na", "quadrupole_coupling_size_MHz": 2.08, "highest_NQR_line_MHz": 1.04}, "O": {"Vzz_1e21_V_per_m2": 19.2, "asymmetry": 0.78, "isotope": "17O", "quadrupole_coupling_size_MHz": 11.9, "highest_NQR_line_MHz": 3.26}}}, "ground_state": {"method": "r²SCAN", "program": "dft", "energy_above_hull_meV_per_atom": 0, "magnetic_order": "antiferromagnetic"}, "notes_on_the_results": {"notes": ["Among the atoms of Na, Vzz lies along 2 different directions.", "The gradients are those of the magnetic state, whose order, uneven filling of the orbitals or slight distortion can give a site a gradient or an asymmetry that the structure's symmetry forbids. Where it makes a site's atoms differ, the largest is given. Vzz runs from +0.39 to +0.83 at Na. An NQR line leaves out the hyperfine field of that order, which would split it.", "The remaining notes are on the crystal's structure and ground state.", "In its magnetic order, a distortion strains the crystal by up to 1.8% and shifts atoms by up to 0.09 Å, which is averaged out in the structure that is given."]}, "run_times": {"this_property": ["r²SCAN single point with electric field gradients (20 atoms, 384 k-points, spin-polarised): 33 s on 16 vCPUs (Intel Xeon)."]}}